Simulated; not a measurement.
{"formula": "BaIr2Sn2", "space_group": "I4/mmm", "property": "orbital make-up of the electronic states", "method": {"name": "r²SCAN, with Löwdin's projections of the states", "program": "our DFT code", "known_error": "In our tests on 61 crystals, our DFT code and VASP agreed within 0.05 eV on a centre and 1 point on a share nine times in ten, but another choice of orbitals often changes a share by 10 to 60% of itself, and typically moves a centre by 0.1 eV, or by 0.3 for an early metal's d and 0.7 for a metal's p."}, "notes": ["Our DFT code projects the states on free atoms' orbitals, made orthogonal by Löwdin's method, and our own script averages over energy, so counts and shares are approximate.", "A shell's centre is the mean energy of the middle 80% of its filled states, over all its element's atoms, and its marks are the means around their 10% and 90% points. Its count includes its share of the bonds, so a formally empty shell has one too.", "Energies are from the Fermi level, and states are counted down to −12 eV, or −17 for Ba 5p, Sn 5s and Sn 5p. A shell may have gaps between its marks, so its centre is a mean and needn't be a level. Weight in a distant band can pull a mark far out, and the centre too.", "Densities of states are of both spins, and are converged to about 5%, except beside narrow peaks and in dips. Those at the Fermi level are averaged over about 0.1 eV, so beside a steep edge they take in its tail.", "The rest of the states lies in shells that aren't named, such as most elements' outer s, or in no orbital, as between the atoms. Most metals' empty p shells aren't projected on, so their neighbours' counts and shares take in part of that weight.", "The empty d shell of Ba is projected on for the shares, and not for the counts.", "The d shell of Ba is wide enough to take in part of the neighbours' states, so its weight at the Fermi level can be too high.", "These states are calculated without spin–orbit coupling, which would split Ba 5p, Ir 5d and Sn 5p."], "caution": "The crystal's structure or ground state is in some doubt; see the notes after the results.", "structure": {"cell": {"a": 4.614, "c": 10.944}, "sites": [["Ba", "2a", 0, 0, 0], ["Ir", "4e", 0, 0, 0.3857], ["Sn", "4d", 0, 0.5, 0.25]], "relaxed_in": "r²SCAN", "starting_structure": "a calculated one from the Open Quantum Materials Database"}, "values": {"filled_shells": {"Ba 5p": {"electrons_per_atom": 6.0, "centre_eV": -13.19, "lower_mark_eV": -13.4, "upper_mark_eV": -11.9}, "Ir 5d": {"electrons_per_atom": 8.2, "centre_eV": -2.71, "lower_mark_eV": -4.4, "upper_mark_eV": -1.0}, "Sn 5s": {"electrons_per_atom": 1.5, "centre_eV": -7.8, "lower_mark_eV": -9.9, "upper_mark_eV": -3.2}, "Sn 5p": {"electrons_per_atom": 2.8, "centre_eV": -3.47, "lower_mark_eV": -7.8, "upper_mark_eV": -0.6}}, "states_at_the_fermi_level_per_eV_per_atom": 0.86, "mean_states_per_eV_per_atom_in_ranges_from_the_fermi_level": {"−1.5 to 0 eV": 0.57, "−0.3 to 0 eV": 0.78, "0 to 0.3 eV": 0.75, "0 to 1.5 eV": 0.54}, "shares_at_the_fermi_level_percent": {"Ir 5d": 50, "Sn 5p": 21, "Ba 5d": 15, "Sn 5s": 3, "the rest": 11}, "states_at_the_fermi_level_per_eV_per_atom_of_its_element": {"Ba 5d": 0.65, "Ir 5d": 1.08, "Sn 5s": 0.064, "Sn 5p": 0.45}}, "ground_state": {"method": "r²SCAN", "program": "our DFT code", "energy_above_hull_meV_per_atom": 75, "magnetic_order": "none"}, "notes_on_the_results": {"notes": ["Within 1.5 eV of the Fermi level the density of states, per eV and atom and averaged over about 0.1 eV, is highest (0.87) at −0.05 eV. Within 1.5 eV of the Fermi level it is lowest (0.30) at −1.35 eV.", "The remaining notes are on the crystal's structure and ground state.", "Another structure of this formula, one from OQMD in space group P4/nmm, lies 61 meV per atom below the crystal."]}, "run_times": {"this_property": ["Our DFT code, r²SCAN single point with density of states, 2 runs (5 atoms, 8×8×8 k-mesh, 16×16×16 k-mesh for the density of states): 58 to 59 s each on 4 vCPUs (Intel Xeon).", "Of these, the runs added for the analysis of the shells (methods run: r²SCAN) used 3.9 vCPU-minutes.", "Of these, the runs added for the analysis of the Fermi level (methods run: r²SCAN) used 3.9 vCPU-minutes.", "A calculation may also rest on runs that weren't added for it."]}}